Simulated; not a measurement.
{"material": "amorphous Si₀.₉P₀.₁O₂.₀₅ on 4H-SiC", "family": "amorphous insulators on GaN and silicon carbide", "design": {"channel": "4H-SiC", "host": "Si", "guest": "P", "share": 0.1, "nitrogen": 0}, "what": "one periodic stack of amorphous Si₀.₉P₀.₁O₂.₀₅ and 4H-SiC(0001), with two interfaces", "formula": "C120H24O84P4Si151", "method": "Quenched from the melt with the learned potential PET-MAD, and partly relaxed in r²SCAN with the channel's inner planes held. The barriers use this stack's line-up, HSE06 edges for the channel, and dielectric-dependent PBE0 edges for the vibrating glass. The channel is two mirrored halves, whose backs are capped with hydrogen and face each other across a gap.", "check_against_measurements": {"summary": "Barriers for holes were compared with 18 photoemission values from three groups, mostly of simple oxides on GaN. A change of insulator within one group's values was 0.63 eV off, against 1.03 eV for predicting no change, but among the metal oxides alone it was hardly better than predicting no change. Barriers for electrons failed the same check (1.6 eV off, no better than no change), and oxynitrides, the interface's own dipole and the other properties are unchecked.", "properties": {"barrier for holes": {"bar": "missed, with an error in a change of 0.63 eV, where 0.5 was allowed and predicting no change gives 1.03", "least_change_taken_as_resolved": "0.65 eV"}}, "failed": {"barrier for electrons": "an error in a change of 1.63 eV, against a bar of 0.50 and 1.60 for predicting no change"}}, "known_limit": "Against 12 measured cases on GaN and SiC, ten of this method's conduction edges were within about 0.8 eV, as often high as low. MgO's was about 3 eV too low, and that of an oxide of Al and Ti 1.5 eV too high. So a change in the barrier for electrons between insulators was no better than predicting none.", "caveats": ["By our own rule, a cell is partly crystallised if its cations' strongest Bragg peak is over half a perfect crystal's. Glassy ones have 0.15 to 0.4 of it, and some lie between.", "The hybrid's gaps of these glasses can miss those of real films by about 2 eV either way. Silica's is 9.9 eV against a measured 8.9 (Afanas'ev and Stesmans, 2000), and MgO's barriers on GaN are 2.3 eV for holes and 0.1 for electrons, against a measured 1.2 and 2.8 (Supardan and colleagues, 2019)."], "against_photoemission": "This very pair wasn't compared. In the check's SiO₂ on 4H-SiC, the insulator's conduction edge over the channel's valence edge is 0.13 eV above one group's measured value, and the barrier for holes is 0.88 eV above one group's measured value. This design may miss by another amount.", "quench_ps": 13.8, "partly_crystallised": false, "strongest_bragg_peak_of_the_cations": 0.231, "barriers_ev": {"electrons": 3.926, "holes": 2.653}, "r2scan_gap_at_one_k_point_ev": 1.602, "largest_force_left_ev_angstrom": 0.113, "structure_from_learned_potential": {"lattice_angstrom": [[9.228, 5.328, 0.0], [-9.228, 5.328, 0.0], [0.0, 0.0, 44.532]], "sites_fractional": [["Si", 0.0028, 0.5087, 0.614], ["Si", 0.1702, 0.8421, 0.6192], ["Si", 0.0085, 0.0121, 0.6163], ["Si", 0.1735, 0.3415, 0.6124], ["Si", 0.334, 0.6662, 0.615], ["Si", 0.3408, 0.1812, 0.6181], ["Si", 0.5054, 0.5117, 0.6119], ["Si", 0.6639, 0.8512, 0.6156], ["Si", 0.4965, 0.0033, 0.6137], ["Si", 0.6741, 0.3385, 0.6136], ["Si", 0.8327, 0.6818, 0.619], ["Si", 0.8454, 0.1729, 0.6166], ["C", 0.1713, 0.6764, 0.6024], ["C", 0.3327, 0.0094, 0.6028], ["C", 0.1732, 0.1734, 0.601], ["C", 0.3366, 0.5063, 0.5982], ["C", 0.4956, 0.8365, 0.6004], ["C", 0.5059, 0.3406, 0.6014], ["C", 0.6715, 0.6827, 0.602], ["C", 0.8386, 0.006, 0.6016], ["C", 0.672, 0.1675, 0.6018], ["C", 0.8358, 0.5126, 0.6019], ["C", 0.0039, 0.8407, 0.6039], ["C", 0.0032, 0.3403, 0.6009], ["Si", 0.1679, 0.6692, 0.5593], ["Si", 0.3321, 0.0015, 0.5596], ["Si", 0.1682, 0.1672, 0.5588], ["Si", 0.3335, 0.5011, 0.5574], ["Si", 0.499, 0.8331, 0.5584], ["Si", 0.5001, 0.3335, 0.5588], ["Si", 0.6684, 0.6704, 0.5591], ["Si", 0.8342, 0.0007, 0.5591], ["Si", 0.668, 0.1663, 0.559], ["Si", 0.8336, 0.5033, 0.5592], ["Si", 0.0006, 0.8341, 0.5601], ["Si", 0.9999, 0.334, 0.5586], ["C", 0.1667, 0.5, 0.5448], ["C", 0.3333, 0.8333, 0.5448], ["C", 0.1667, 1.0, 0.5448], ["C", 0.3333, 0.3333, 0.5448], ["C", 0.5, 0.6667, 0.5448], ["C", 0.5, 0.1667, 0.5448], ["C", 0.6667, 0.5, 0.5448], ["C", 0.8333, 0.8333, 0.5448], ["C", 0.6667, 1.0, 0.5448], ["C", 0.8333, 0.3333, 0.5448], ["C", 0.0, 0.6667, 0.5448], ["C", 0.0, 0.1667, 0.5448], ["Si", 0.1667, 0.5, 0.5023], ["Si", 0.3333, 0.8333, 0.5023], ["Si", 0.1667, 1.0, 0.5023], ["Si", 0.3333, 0.3333, 0.5023], ["Si", 0.5, 0.6667, 0.5023], ["Si", 0.5, 0.1667, 0.5023], ["Si", 0.6667, 0.5, 0.5023], ["Si", 0.8333, 0.8333, 0.5023], ["Si", 0.6667, 1.0, 0.5023], ["Si", 0.8333, 0.3333, 0.5023], ["Si", 0.0, 0.6667, 0.5023], ["Si", 0.0, 0.1667, 0.5023], ["C", 0.1667, 0.6667, 0.4881], ["C", 0.3333, 0.0, 0.4881], ["C", 0.1667, 0.1667, 0.4881], ["C", 0.3333, 0.5, 0.4881], ["C", 0.5, 0.8333, 0.4881], ["C", 0.5, 0.3333, 0.4881], ["C", 0.6667, 0.6667, 0.4881], ["C", 0.8333, 0.0, 0.4881], ["C", 0.6667, 0.1667, 0.4881], ["C", 0.8333, 0.5, 0.4881], ["C", 0.0, 0.8333, 0.4881], ["C", 0.0, 0.3333, 0.4881], ["Si", 0.1667, 0.6667, 0.4458], ["Si", 0.3333, 0.0, 0.4458], ["Si", 0.1667, 0.1667, 0.4458], ["Si", 0.3333, 0.5, 0.4458], ["Si", 0.5, 0.8333, 0.4458], ["Si", 0.5, 0.3333, 0.4458], ["Si", 0.6667, 0.6667, 0.4458], ["Si", 0.8333, 0.0, 0.4458], ["Si", 0.6667, 0.1667, 0.4458], ["Si", 0.8333, 0.5, 0.4458], ["Si", 0.0, 0.8333, 0.4458], ["Si", 0.0, 0.3333, 0.4458], ["C", 1.0, 0.5, 0.4317], ["C", 0.1667, 0.8333, 0.4317], ["C", 0.0, 0.0, 0.4317], ["C", 0.1667, 0.3333, 0.4317], ["C", 0.3333, 0.6667, 0.4317], ["C", 0.3333, 0.1667, 0.4317], ["C", 0.5, 0.5, 0.4317], ["C", 0.6667, 0.8333, 0.4317], ["C", 0.5, 1.0, 0.4317], ["C", 0.6667, 0.3333, 0.4317], ["C", 0.8333, 0.6667, 0.4317], ["C", 0.8333, 0.1667, 0.4317], ["Si", 1.0, 0.5, 0.3892], ["Si", 0.1667, 0.8333, 0.3892], ["Si", 0.0, 0.0, 0.3892], ["Si", 0.1667, 0.3333, 0.3892], ["Si", 0.3333, 0.6667, 0.3892], ["Si", 0.3333, 0.1667, 0.3892], ["Si", 0.5, 0.5, 0.3892], ["Si", 0.6667, 0.8333, 0.3892], ["Si", 0.5, 1.0, 0.3892], ["Si", 0.6667, 0.3333, 0.3892], ["Si", 0.8333, 0.6667, 0.3892], ["Si", 0.8333, 0.1667, 0.3892], ["C", 0.1667, 0.6667, 0.3751], ["C", 0.3333, 0.0, 0.3751], ["C", 0.1667, 0.1667, 0.3751], ["C", 0.3333, 0.5, 0.3751], ["C", 0.5, 0.8333, 0.3751], ["C", 0.5, 0.3333, 0.3751], ["C", 0.6667, 0.6667, 0.3751], ["C", 0.8333, 0.0, 0.3751], ["C", 0.6667, 0.1667, 0.3751], ["C", 0.8333, 0.5, 0.3751], ["C", 0.0, 0.8333, 0.3751], ["C", 0.0, 0.3333, 0.3751], ["H", 0.1667, 0.6667, 0.351], ["H", 0.3333, 0.0, 0.351], ["H", 0.1667, 0.1667, 0.351], ["H", 0.3333, 0.5, 0.351], ["H", 0.5, 0.8333, 0.351], ["H", 0.5, 0.3333, 0.351], ["H", 0.6667, 0.6667, 0.351], ["H", 0.8333, 0.0, 0.351], ["H", 0.6667, 0.1667, 0.351], ["H", 0.8333, 0.5, 0.351], ["H", 0.0, 0.8333, 0.351], ["H", 0.0, 0.3333, 0.351], ["Si", 0.9981, 0.5061, 0.9969], ["Si", 0.1625, 0.8346, 0.0006], ["Si", 0.0026, 0.007, 0.0025], ["Si", 0.163, 0.3279, 0.9978], ["Si", 0.3275, 0.667, 0.9975], ["Si", 0.3312, 0.167, 0.0014], ["Si", 0.5002, 0.5026, 0.0011], ["Si", 0.6648, 0.8271, 0.9985], ["Si", 0.4935, 0.9992, 0.9999], ["Si", 0.6652, 0.3343, 0.008], ["Si", 0.8332, 0.6723, 0.0019], ["Si", 0.8251, 0.1546, 0.9989], ["C", 0.1636, 0.6665, 0.0135], ["C", 0.3296, 0.9991, 0.0146], ["C", 0.1696, 0.171, 0.0161], ["C", 0.3297, 0.5003, 0.0124], ["C", 0.4984, 0.8327, 0.0121], ["C", 0.4991, 0.3348, 0.015], ["C", 0.6657, 0.6665, 0.0153], ["C", 0.8285, 0.9948, 0.0148], ["C", 0.6637, 0.1658, 0.0138], ["C", 0.8329, 0.502, 0.014], ["C", 0.9993, 0.8363, 0.0155], ["C", 0.9937, 0.3325, 0.0104], ["Si", 0.1664, 0.6661, 0.0561], ["Si", 0.3318, 0.999, 0.0568], ["Si", 0.1673, 0.1677, 0.0572], ["Si", 0.3321, 0.5003, 0.0556], ["Si", 0.4994, 0.8326, 0.0556], ["Si", 0.4992, 0.3337, 0.0578], ["Si", 0.6668, 0.6677, 0.0571], ["Si", 0.8322, 0.9987, 0.0567], ["Si", 0.6663, 0.1657, 0.0572], ["Si", 0.8344, 0.5009, 0.0573], ["Si", 0.0002, 0.8343, 0.0572], ["Si", 0.9993, 0.3334, 0.055], ["C", 0.1667, 0.5, 0.0706], ["C", 0.3333, 0.8333, 0.0706], ["C", 0.1667, 1.0, 0.0706], ["C", 0.3333, 0.3333, 0.0706], ["C", 0.5, 0.6667, 0.0706], ["C", 0.5, 0.1667, 0.0706], ["C", 0.6667, 0.5, 0.0706], ["C", 0.8333, 0.8333, 0.0706], ["C", 0.6667, 1.0, 0.0706], ["C", 0.8333, 0.3333, 0.0706], ["C", 0.0, 0.6667, 0.0706], ["C", 0.0, 0.1667, 0.0706], ["Si", 0.1667, 0.5, 0.1131], ["Si", 0.3333, 0.8333, 0.1131], ["Si", 0.1667, 1.0, 0.1131], ["Si", 0.3333, 0.3333, 0.1131], ["Si", 0.5, 0.6667, 0.1131], ["Si", 0.5, 0.1667, 0.1131], ["Si", 0.6667, 0.5, 0.1131], ["Si", 0.8333, 0.8333, 0.1131], ["Si", 0.6667, 1.0, 0.1131], ["Si", 0.8333, 0.3333, 0.1131], ["Si", 0.0, 0.6667, 0.1131], ["Si", 0.0, 0.1667, 0.1131], ["C", 0.1667, 0.6667, 0.1272], ["C", 0.3333, 0.0, 0.1272], ["C", 0.1667, 0.1667, 0.1272], ["C", 0.3333, 0.5, 0.1272], ["C", 0.5, 0.8333, 0.1272], ["C", 0.5, 0.3333, 0.1272], ["C", 0.6667, 0.6667, 0.1272], ["C", 0.8333, 0.0, 0.1272], ["C", 0.6667, 0.1667, 0.1272], ["C", 0.8333, 0.5, 0.1272], ["C", 0.0, 0.8333, 0.1272], ["C", 0.0, 0.3333, 0.1272], ["Si", 0.1667, 0.6667, 0.1696], ["Si", 0.3333, 0.0, 0.1696], ["Si", 0.1667, 0.1667, 0.1696], ["Si", 0.3333, 0.5, 0.1696], ["Si", 0.5, 0.8333, 0.1696], ["Si", 0.5, 0.3333, 0.1696], ["Si", 0.6667, 0.6667, 0.1696], ["Si", 0.8333, 0.0, 0.1696], ["Si", 0.6667, 0.1667, 0.1696], ["Si", 0.8333, 0.5, 0.1696], ["Si", 0.0, 0.8333, 0.1696], ["Si", 0.0, 0.3333, 0.1696], ["C", 1.0, 0.5, 0.1836], ["C", 0.1667, 0.8333, 0.1836], ["C", 0.0, 0.0, 0.1836], ["C", 0.1667, 0.3333, 0.1836], ["C", 0.3333, 0.6667, 0.1836], ["C", 0.3333, 0.1667, 0.1836], ["C", 0.5, 0.5, 0.1836], ["C", 0.6667, 0.8333, 0.1836], ["C", 0.5, 1.0, 0.1836], ["C", 0.6667, 0.3333, 0.1836], ["C", 0.8333, 0.6667, 0.1836], ["C", 0.8333, 0.1667, 0.1836], ["Si", 1.0, 0.5, 0.2262], ["Si", 0.1667, 0.8333, 0.2262], ["Si", 0.0, 0.0, 0.2262], ["Si", 0.1667, 0.3333, 0.2262], ["Si", 0.3333, 0.6667, 0.2262], ["Si", 0.3333, 0.1667, 0.2262], ["Si", 0.5, 0.5, 0.2262], ["Si", 0.6667, 0.8333, 0.2262], ["Si", 0.5, 1.0, 0.2262], ["Si", 0.6667, 0.3333, 0.2262], ["Si", 0.8333, 0.6667, 0.2262], ["Si", 0.8333, 0.1667, 0.2262], ["C", 0.1667, 0.6667, 0.2403], ["C", 0.3333, 0.0, 0.2403], ["C", 0.1667, 0.1667, 0.2403], ["C", 0.3333, 0.5, 0.2403], ["C", 0.5, 0.8333, 0.2403], ["C", 0.5, 0.3333, 0.2403], ["C", 0.6667, 0.6667, 0.2403], ["C", 0.8333, 0.0, 0.2403], ["C", 0.6667, 0.1667, 0.2403], ["C", 0.8333, 0.5, 0.2403], ["C", 0.0, 0.8333, 0.2403], ["C", 0.0, 0.3333, 0.2403], ["H", 0.1667, 0.6667, 0.2644], ["H", 0.3333, 0.0, 0.2644], ["H", 0.1667, 0.1667, 0.2644], ["H", 0.3333, 0.5, 0.2644], ["H", 0.5, 0.8333, 0.2644], ["H", 0.5, 0.3333, 0.2644], ["H", 0.6667, 0.6667, 0.2644], ["H", 0.8333, 0.0, 0.2644], ["H", 0.6667, 0.1667, 0.2644], ["H", 0.8333, 0.5, 0.2644], ["H", 0.0, 0.8333, 0.2644], ["H", 0.0, 0.3333, 0.2644], ["Si", 0.9108, 0.7251, 0.7761], ["O", 0.0029, 0.5, 0.7964], ["O", 0.498, 0.4458, 0.7489], ["O", 0.3556, 0.2021, 0.6553], ["O", 0.642, 0.1421, 0.8035], ["O", 0.7116, 0.6583, 0.7123], ["Si", 0.4072, 0.2837, 0.6883], ["Si", 0.6355, 0.4563, 0.8998], ["Si", 0.3324, 0.3067, 0.7463], ["O", 0.1703, 0.4249, 0.8586], ["O", 0.257, 0.9507, 0.7767], ["O", 0.6537, 0.7884, 0.9621], ["O", 0.8793, 0.1717, 0.653], ["O", 0.5597, 0.7247, 0.749], ["O", 0.3348, 0.6378, 0.6518], ["O", 0.0149, 0.036, 0.9676], ["Si", 0.1603, 0.0246, 0.7844], ["O", 0.9451, 0.7022, 0.8109], ["O", 0.9991, 0.8418, 0.7007], ["O", 0.5185, 0.5082, 0.9652], ["O", 0.1724, 0.8496, 0.6563], ["O", 0.6923, 0.3289, 0.6489], ["O", 0.2003, 0.3541, 0.6483], ["O", 0.9877, 0.7388, 0.9136], ["O", 0.4662, 0.9588, 0.8421], ["O", 0.0761, 0.6184, 0.8519], ["O", 0.6819, 0.6098, 0.9165], ["O", 0.0128, 0.4043, 0.7426], ["Si", 0.3498, 0.6912, 0.9247], ["O", 0.0834, 0.658, 0.7001], ["O", 0.4359, 0.86, 0.9161], ["Si", 0.3538, 0.954, 0.7482], ["O", 0.6456, 0.2026, 0.8639], ["O", 0.4831, 0.0081, 0.9644], ["O", 0.482, 0.2272, 0.826], ["Si", 0.6231, 0.617, 0.7448], ["Si", 0.489, 0.0197, 0.928], ["O", 0.3779, 0.4229, 0.6922], ["Si", 0.9286, 0.4599, 0.7634], ["O", 0.22, 0.6181, 0.9004], ["Si", 0.3632, 0.2012, 0.9297], ["O", 0.7772, 0.4377, 0.8966], ["O", 0.1372, 0.4557, 0.6929], ["P", 0.5658, 0.9548, 0.6736], ["O", 0.5021, 0.1131, 0.7496], ["P", 0.4452, 0.337, 0.8421], ["O", 0.8517, 0.3903, 0.6966], ["O", 0.2527, 0.1896, 0.7727], ["O", 0.3766, 0.067, 0.9163], ["P", 0.024, 0.283, 0.8507], ["O", 0.1393, 0.0461, 0.8195], ["O", 0.9395, 0.6153, 0.7546], ["Si", 0.0949, 0.3461, 0.7217], ["P", 0.7407, 0.9092, 0.8744], ["Si", 0.4925, 0.8217, 0.8366], ["O", 0.1407, 0.8246, 0.9639], ["Si", 0.5864, 0.6403, 0.9408], ["O", 0.2274, 0.3731, 0.742], ["Si", 0.9805, 0.8729, 0.8962], ["O", 0.99, 0.9897, 0.9185], ["O", 0.7641, 0.3222, 0.7611], ["O", 0.8133, 0.4466, 0.8384], ["O", 0.0246, 0.0398, 0.6528], ["O", 0.0019, 0.9011, 0.7708], ["Si", 0.7947, 0.3514, 0.868], ["Si", 0.6926, 0.2833, 0.6831], ["Si", 0.7853, 0.0967, 0.9279], ["O", 0.5856, 0.7929, 0.8635], ["O", 0.9906, 0.5442, 0.9607], ["Si", 0.2024, 0.5892, 0.8641], ["O", 0.6486, 0.9034, 0.6507], ["O", 0.6582, 0.134, 0.9202], ["O", 0.6626, 0.1146, 0.6868], ["O", 0.7884, 0.0329, 0.854], ["O", 0.849, 0.6791, 0.9655], ["Si", 0.0166, 0.5031, 0.6852], ["O", 0.5646, 0.4328, 0.8662], ["O", 0.1132, 0.9498, 0.8726], ["O", 0.8304, 0.828, 0.876], ["O", 0.9558, 0.2001, 0.924], ["O", 0.3163, 0.2001, 0.7179], ["O", 0.4965, 0.5252, 0.6476], ["O", 0.7755, 0.0949, 0.965], ["O", 0.3383, 0.6835, 0.8431], ["Si", 0.652, 0.1526, 0.7675], ["O", 0.6783, 0.0172, 0.7589], ["Si", 0.8328, 0.7782, 0.6897], ["O", 0.1531, 0.3044, 0.9623], ["Si", 0.1377, 0.8247, 0.6929], ["O", 0.4182, 0.4252, 0.8212], ["O", 0.0559, 0.1656, 0.8642], ["Si", 0.9339, 0.0851, 0.6762], ["O", 0.4726, 0.9864, 0.6506], ["O", 0.7267, 0.9438, 0.9085], ["O", 0.0045, 0.5125, 0.6498], ["O", 0.8204, 0.9258, 0.6902], ["O", 0.269, 0.9216, 0.7159], ["Si", 0.5505, 0.8498, 0.767], ["Si", 0.9638, 0.5712, 0.8241], ["O", 0.4915, 0.8498, 0.6973], ["Si", 0.5579, 0.129, 0.8337], ["O", 0.7401, 0.6636, 0.7718], ["Si", 0.0696, 0.1493, 0.9379], ["O", 0.3509, 0.1794, 0.9659], ["O", 0.9219, 0.3111, 0.873], ["O", 0.8214, 0.7042, 0.6557], ["O", 0.5172, 0.3388, 0.9219], ["O", 0.5514, 0.8242, 0.8033], ["O", 0.3962, 0.834, 0.7577], ["O", 0.0087, 0.1868, 0.7055], ["O", 0.2252, 0.2097, 0.9197], ["O", 0.456, 0.6267, 0.9204], ["Si", 0.1543, 0.0948, 0.8537], ["O", 0.3171, 0.2256, 0.8626], ["Si", 0.9928, 0.6945, 0.9481], ["Si", 0.3419, 0.4932, 0.6634], ["O", 0.3105, 0.6697, 0.9609], ["O", 0.9816, 0.2622, 0.8193], ["O", 0.5675, 0.3097, 0.6965]]}, "structure_after_r2scan": {"lattice_angstrom": [[9.228, 5.328, 0.0], [-9.228, 5.328, 0.0], [0.0, 0.0, 44.532]], "sites_fractional": [["Si", 0.0025, 0.5024, 0.6143], ["Si", 0.1692, 0.8359, 0.6191], ["Si", 0.0077, 0.006, 0.6156], ["Si", 0.1729, 0.3361, 0.6122], ["Si", 0.3329, 0.6607, 0.6152], ["Si", 0.3404, 0.176, 0.6174], ["Si", 0.5047, 0.5071, 0.6121], ["Si", 0.6633, 0.8451, 0.6152], ["Si", 0.4962, 0.9985, 0.6139], ["Si", 0.6739, 0.3334, 0.614], ["Si", 0.8321, 0.6751, 0.6184], ["Si", 0.8448, 0.1667, 0.6164], ["C", 0.17, 0.671, 0.6025], ["C", 0.3323, 0.0044, 0.6028], ["C", 0.1723, 0.1687, 0.6007], ["C", 0.336, 0.5019, 0.5981], ["C", 0.4949, 0.8319, 0.6004], ["C", 0.5066, 0.3373, 0.6014], ["C", 0.6708, 0.6776, 0.6018], ["C", 0.8378, 0.0007, 0.6012], ["C", 0.6711, 0.1631, 0.6018], ["C", 0.8357, 0.5072, 0.6022], ["C", 0.0034, 0.8355, 0.6036], ["C", 0.0028, 0.3354, 0.6008], ["Si", 0.1677, 0.6681, 0.5595], ["Si", 0.3321, 0.0005, 0.5596], ["Si", 0.1681, 0.1664, 0.5587], ["Si", 0.3335, 0.5005, 0.5575], ["Si", 0.4986, 0.8321, 0.5585], ["Si", 0.5006, 0.3332, 0.5589], ["Si", 0.6682, 0.6695, 0.5591], ["Si", 0.834, 0.9997, 0.559], ["Si", 0.6679, 0.1654, 0.5591], ["Si", 0.8337, 0.5022, 0.5594], ["Si", 0.0005, 0.8331, 0.56], ["Si", 0.9999, 0.333, 0.5587], ["C", 0.1667, 0.5, 0.5448], ["C", 0.3333, 0.8333, 0.5448], ["C", 0.1667, 1.0, 0.5448], ["C", 0.3333, 0.3333, 0.5448], ["C", 0.5, 0.6667, 0.5448], ["C", 0.5, 0.1667, 0.5448], ["C", 0.6667, 0.5, 0.5448], ["C", 0.8333, 0.8333, 0.5448], ["C", 0.6667, 1.0, 0.5448], ["C", 0.8333, 0.3333, 0.5448], ["C", 0.0, 0.6667, 0.5448], ["C", 0.0, 0.1667, 0.5448], ["Si", 0.1667, 0.5, 0.5023], ["Si", 0.3333, 0.8333, 0.5023], ["Si", 0.1667, 1.0, 0.5023], ["Si", 0.3333, 0.3333, 0.5023], ["Si", 0.5, 0.6667, 0.5023], ["Si", 0.5, 0.1667, 0.5023], ["Si", 0.6667, 0.5, 0.5023], ["Si", 0.8333, 0.8333, 0.5023], ["Si", 0.6667, 1.0, 0.5023], ["Si", 0.8333, 0.3333, 0.5023], ["Si", 0.0, 0.6667, 0.5023], ["Si", 0.0, 0.1667, 0.5023], ["C", 0.1667, 0.6667, 0.4881], ["C", 0.3333, 0.0, 0.4881], ["C", 0.1667, 0.1667, 0.4881], ["C", 0.3333, 0.5, 0.4881], ["C", 0.5, 0.8333, 0.4881], ["C", 0.5, 0.3333, 0.4881], ["C", 0.6667, 0.6667, 0.4881], ["C", 0.8333, 0.0, 0.4881], ["C", 0.6667, 0.1667, 0.4881], ["C", 0.8333, 0.5, 0.4881], ["C", 0.0, 0.8333, 0.4881], ["C", 0.0, 0.3333, 0.4881], ["Si", 0.1667, 0.6667, 0.4458], ["Si", 0.3333, 0.0, 0.4458], ["Si", 0.1667, 0.1667, 0.4458], ["Si", 0.3333, 0.5, 0.4458], ["Si", 0.5, 0.8333, 0.4458], ["Si", 0.5, 0.3333, 0.4458], ["Si", 0.6667, 0.6667, 0.4458], ["Si", 0.8333, 0.0, 0.4458], ["Si", 0.6667, 0.1667, 0.4458], ["Si", 0.8333, 0.5, 0.4458], ["Si", 0.0, 0.8333, 0.4458], ["Si", 0.0, 0.3333, 0.4458], ["C", 1.0, 0.5, 0.4317], ["C", 0.1667, 0.8333, 0.4317], ["C", 0.0, 0.0, 0.4317], ["C", 0.1667, 0.3333, 0.4317], ["C", 0.3333, 0.6667, 0.4317], ["C", 0.3333, 0.1667, 0.4317], ["C", 0.5, 0.5, 0.4317], ["C", 0.6667, 0.8333, 0.4317], ["C", 0.5, 1.0, 0.4317], ["C", 0.6667, 0.3333, 0.4317], ["C", 0.8333, 0.6667, 0.4317], ["C", 0.8333, 0.1667, 0.4317], ["Si", 1.0, 0.5, 0.3892], ["Si", 0.1667, 0.8333, 0.3892], ["Si", 0.0, 0.0, 0.3892], ["Si", 0.1667, 0.3333, 0.3892], ["Si", 0.3333, 0.6667, 0.3892], ["Si", 0.3333, 0.1667, 0.3892], ["Si", 0.5, 0.5, 0.3892], ["Si", 0.6667, 0.8333, 0.3892], ["Si", 0.5, 1.0, 0.3892], ["Si", 0.6667, 0.3333, 0.3892], ["Si", 0.8333, 0.6667, 0.3892], ["Si", 0.8333, 0.1667, 0.3892], ["C", 0.1667, 0.6667, 0.3751], ["C", 0.3333, 0.0, 0.3751], ["C", 0.1667, 0.1667, 0.3751], ["C", 0.3333, 0.5, 0.3751], ["C", 0.5, 0.8333, 0.3751], ["C", 0.5, 0.3333, 0.3751], ["C", 0.6667, 0.6667, 0.3751], ["C", 0.8333, 0.0, 0.3751], ["C", 0.6667, 0.1667, 0.3751], ["C", 0.8333, 0.5, 0.3751], ["C", 0.0, 0.8333, 0.3751], ["C", 0.0, 0.3333, 0.3751], ["H", 0.1667, 0.6667, 0.351], ["H", 0.3333, 0.0, 0.351], ["H", 0.1667, 0.1667, 0.351], ["H", 0.3333, 0.5, 0.351], ["H", 0.5, 0.8333, 0.351], ["H", 0.5, 0.3333, 0.351], ["H", 0.6667, 0.6667, 0.351], ["H", 0.8333, 0.0, 0.351], ["H", 0.6667, 0.1667, 0.351], ["H", 0.8333, 0.5, 0.351], ["H", 0.0, 0.8333, 0.351], ["H", 0.0, 0.3333, 0.351], ["Si", 0.9964, 0.4999, 0.9972], ["Si", 0.1605, 0.8292, 0.0004], ["Si", 0.0001, 0.0013, 0.0019], ["Si", 0.1601, 0.3219, 0.997], ["Si", 0.3254, 0.6603, 0.9973], ["Si", 0.3293, 0.1612, 0.0013], ["Si", 0.4987, 0.4965, 0.0009], ["Si", 0.6624, 0.8206, 0.9983], ["Si", 0.4912, 0.9924, 0.9994], ["Si", 0.6631, 0.3296, 0.0076], ["Si", 0.8313, 0.6673, 0.0017], ["Si", 0.8235, 0.1496, 0.9985], ["C", 0.1626, 0.6621, 0.0135], ["C", 0.3283, 0.9942, 0.0144], ["C", 0.1672, 0.1656, 0.0156], ["C", 0.328, 0.4946, 0.012], ["C", 0.4965, 0.8272, 0.012], ["C", 0.4966, 0.3293, 0.0151], ["C", 0.664, 0.6612, 0.0153], ["C", 0.8269, 0.99, 0.0146], ["C", 0.6617, 0.1607, 0.0132], ["C", 0.8311, 0.4975, 0.0141], ["C", 0.9977, 0.8322, 0.0153], ["C", 0.9923, 0.3277, 0.0104], ["Si", 0.1663, 0.6653, 0.0559], ["Si", 0.3313, 0.9978, 0.0565], ["Si", 0.1669, 0.1667, 0.0568], ["Si", 0.3317, 0.499, 0.0553], ["Si", 0.4989, 0.8313, 0.0554], ["Si", 0.4989, 0.3329, 0.0577], ["Si", 0.6665, 0.6668, 0.0569], ["Si", 0.8319, 0.9975, 0.0564], ["Si", 0.666, 0.1651, 0.057], ["Si", 0.8337, 0.4999, 0.0572], ["Si", 0.9998, 0.8338, 0.0569], ["Si", 0.9989, 0.3324, 0.0548], ["C", 0.1667, 0.5, 0.0706], ["C", 0.3333, 0.8333, 0.0706], ["C", 0.1667, 1.0, 0.0706], ["C", 0.3333, 0.3333, 0.0706], ["C", 0.5, 0.6667, 0.0706], ["C", 0.5, 0.1667, 0.0706], ["C", 0.6667, 0.5, 0.0706], ["C", 0.8333, 0.8333, 0.0706], ["C", 0.6667, 1.0, 0.0706], ["C", 0.8333, 0.3333, 0.0706], ["C", 0.0, 0.6667, 0.0706], ["C", 0.0, 0.1667, 0.0706], ["Si", 0.1667, 0.5, 0.1131], ["Si", 0.3333, 0.8333, 0.1131], ["Si", 0.1667, 1.0, 0.1131], ["Si", 0.3333, 0.3333, 0.1131], ["Si", 0.5, 0.6667, 0.1131], ["Si", 0.5, 0.1667, 0.1131], ["Si", 0.6667, 0.5, 0.1131], ["Si", 0.8333, 0.8333, 0.1131], ["Si", 0.6667, 1.0, 0.1131], ["Si", 0.8333, 0.3333, 0.1131], ["Si", 0.0, 0.6667, 0.1131], ["Si", 0.0, 0.1667, 0.1131], ["C", 0.1667, 0.6667, 0.1272], ["C", 0.3333, 0.0, 0.1272], ["C", 0.1667, 0.1667, 0.1272], ["C", 0.3333, 0.5, 0.1272], ["C", 0.5, 0.8333, 0.1272], ["C", 0.5, 0.3333, 0.1272], ["C", 0.6667, 0.6667, 0.1272], ["C", 0.8333, 0.0, 0.1272], ["C", 0.6667, 0.1667, 0.1272], ["C", 0.8333, 0.5, 0.1272], ["C", 0.0, 0.8333, 0.1272], ["C", 0.0, 0.3333, 0.1272], ["Si", 0.1667, 0.6667, 0.1696], ["Si", 0.3333, 0.0, 0.1696], ["Si", 0.1667, 0.1667, 0.1696], ["Si", 0.3333, 0.5, 0.1696], ["Si", 0.5, 0.8333, 0.1696], ["Si", 0.5, 0.3333, 0.1696], ["Si", 0.6667, 0.6667, 0.1696], ["Si", 0.8333, 0.0, 0.1696], ["Si", 0.6667, 0.1667, 0.1696], ["Si", 0.8333, 0.5, 0.1696], ["Si", 0.0, 0.8333, 0.1696], ["Si", 0.0, 0.3333, 0.1696], ["C", 1.0, 0.5, 0.1836], ["C", 0.1667, 0.8333, 0.1836], ["C", 0.0, 0.0, 0.1836], ["C", 0.1667, 0.3333, 0.1836], ["C", 0.3333, 0.6667, 0.1836], ["C", 0.3333, 0.1667, 0.1836], ["C", 0.5, 0.5, 0.1836], ["C", 0.6667, 0.8333, 0.1836], ["C", 0.5, 1.0, 0.1836], ["C", 0.6667, 0.3333, 0.1836], ["C", 0.8333, 0.6667, 0.1836], ["C", 0.8333, 0.1667, 0.1836], ["Si", 1.0, 0.5, 0.2262], ["Si", 0.1667, 0.8333, 0.2262], ["Si", 0.0, 0.0, 0.2262], ["Si", 0.1667, 0.3333, 0.2262], ["Si", 0.3333, 0.6667, 0.2262], ["Si", 0.3333, 0.1667, 0.2262], ["Si", 0.5, 0.5, 0.2262], ["Si", 0.6667, 0.8333, 0.2262], ["Si", 0.5, 1.0, 0.2262], ["Si", 0.6667, 0.3333, 0.2262], ["Si", 0.8333, 0.6667, 0.2262], ["Si", 0.8333, 0.1667, 0.2262], ["C", 0.1667, 0.6667, 0.2403], ["C", 0.3333, 0.0, 0.2403], ["C", 0.1667, 0.1667, 0.2403], ["C", 0.3333, 0.5, 0.2403], ["C", 0.5, 0.8333, 0.2403], ["C", 0.5, 0.3333, 0.2403], ["C", 0.6667, 0.6667, 0.2403], ["C", 0.8333, 0.0, 0.2403], ["C", 0.6667, 0.1667, 0.2403], ["C", 0.8333, 0.5, 0.2403], ["C", 0.0, 0.8333, 0.2403], ["C", 0.0, 0.3333, 0.2403], ["H", 0.1667, 0.6667, 0.2644], ["H", 0.3333, 0.0, 0.2644], ["H", 0.1667, 0.1667, 0.2644], ["H", 0.3333, 0.5, 0.2644], ["H", 0.5, 0.8333, 0.2644], ["H", 0.5, 0.3333, 0.2644], ["H", 0.6667, 0.6667, 0.2644], ["H", 0.8333, 0.0, 0.2644], ["H", 0.6667, 0.1667, 0.2644], ["H", 0.8333, 0.5, 0.2644], ["H", 0.0, 0.8333, 0.2644], ["H", 0.0, 0.3333, 0.2644], ["Si", 0.9079, 0.694, 0.7753], ["O", 0.996, 0.4663, 0.7965], ["O", 0.4984, 0.4155, 0.7478], ["O", 0.3579, 0.1946, 0.6544], ["O", 0.6413, 0.1145, 0.8034], ["O", 0.7097, 0.6371, 0.7115], ["Si", 0.4077, 0.2727, 0.6874], ["Si", 0.6323, 0.435, 0.8992], ["Si", 0.3315, 0.2782, 0.7455], ["O", 0.1635, 0.3937, 0.8571], ["O", 0.2542, 0.9154, 0.7775], ["O", 0.651, 0.777, 0.962], ["O", 0.8794, 0.1597, 0.6528], ["O", 0.5493, 0.6888, 0.7485], ["O", 0.3306, 0.6282, 0.6519], ["O", 0.0091, 0.0263, 0.9668], ["Si", 0.1578, 0.9916, 0.7832], ["O", 0.9432, 0.6736, 0.8101], ["O", 0.9957, 0.8212, 0.7003], ["O", 0.5203, 0.4973, 0.9651], ["O", 0.1716, 0.8385, 0.6562], ["O", 0.6954, 0.3212, 0.6493], ["O", 0.2016, 0.3455, 0.648], ["O", 0.9847, 0.7183, 0.9133], ["O", 0.4613, 0.9285, 0.8412], ["O", 0.0726, 0.5892, 0.8515], ["O", 0.6768, 0.589, 0.9157], ["O", 0.0142, 0.3799, 0.7426], ["Si", 0.3422, 0.6693, 0.9244], ["O", 0.0883, 0.6433, 0.6997], ["O", 0.4165, 0.8369, 0.9147], ["Si", 0.3495, 0.9224, 0.7482], ["O", 0.6399, 0.1748, 0.8634], ["O", 0.4772, 0.9892, 0.9637], ["O", 0.4779, 0.1976, 0.8255], ["Si", 0.6203, 0.5883, 0.744], ["Si", 0.4782, 0.9973, 0.9273], ["O", 0.3787, 0.4115, 0.6919], ["Si", 0.9237, 0.4271, 0.7634], ["O", 0.2124, 0.5827, 0.9006], ["Si", 0.36, 0.1872, 0.9296], ["O", 0.7718, 0.4123, 0.8959], ["O", 0.1408, 0.4404, 0.6935], ["P", 0.5652, 0.9447, 0.6735], ["O", 0.4979, 0.0807, 0.7499], ["P", 0.4398, 0.3065, 0.8414], ["O", 0.854, 0.376, 0.6968], ["O", 0.2535, 0.1542, 0.7705], ["O", 0.3673, 0.0489, 0.9165], ["P", 0.0169, 0.2522, 0.8492], ["O", 0.1344, 0.019, 0.8178], ["O", 0.9332, 0.581, 0.7542], ["Si", 0.0982, 0.3259, 0.7216], ["P", 0.7365, 0.8853, 0.875], ["Si", 0.4874, 0.791, 0.8366], ["O", 0.137, 0.8159, 0.9637], ["Si", 0.5879, 0.6281, 0.9405], ["O", 0.2277, 0.3466, 0.7422], ["Si", 0.9823, 0.8544, 0.8957], ["O", 0.0045, 0.9769, 0.9177], ["O", 0.7624, 0.2858, 0.7597], ["O", 0.8074, 0.4206, 0.8379], ["O", 0.0234, 0.0272, 0.6521], ["O", 0.0011, 0.8689, 0.769], ["Si", 0.7883, 0.3243, 0.8673], ["Si", 0.6939, 0.2725, 0.6833], ["Si", 0.7787, 0.0748, 0.9276], ["O", 0.5846, 0.7673, 0.8635], ["O", 0.9868, 0.5343, 0.9609], ["Si", 0.1963, 0.557, 0.8641], ["O", 0.6481, 0.8943, 0.6507], ["O", 0.648, 0.1053, 0.9188], ["O", 0.6643, 0.1037, 0.6867], ["O", 0.7815, 0.0106, 0.8554], ["O", 0.8477, 0.673, 0.9651], ["Si", 0.0192, 0.4873, 0.6854], ["O", 0.5572, 0.4033, 0.8659], ["O", 0.109, 0.9204, 0.8707], ["O", 0.8295, 0.8082, 0.8767], ["O", 0.9487, 0.1762, 0.922], ["O", 0.3115, 0.1794, 0.7155], ["O", 0.4948, 0.5214, 0.6477], ["O", 0.7754, 0.0909, 0.9645], ["O", 0.3359, 0.6525, 0.8443], ["Si", 0.648, 0.1184, 0.7673], ["O", 0.6706, 0.9806, 0.7591], ["Si", 0.8303, 0.7606, 0.6893], ["O", 0.1447, 0.2945, 0.9616], ["Si", 0.1368, 0.8084, 0.6926], ["O", 0.4119, 0.3928, 0.8202], ["O", 0.0497, 0.1351, 0.8628], ["Si", 0.9318, 0.069, 0.6756], ["O", 0.473, 0.9786, 0.6508], ["O", 0.7227, 0.9175, 0.9096], ["O", 0.0061, 0.4981, 0.6501], ["O", 0.8192, 0.9087, 0.6896], ["O", 0.266, 0.9026, 0.7163], ["Si", 0.5414, 0.8139, 0.7668], ["Si", 0.9598, 0.5422, 0.8237], ["O", 0.4909, 0.8396, 0.6971], ["Si", 0.5536, 0.0993, 0.8332], ["O", 0.7378, 0.6352, 0.7708], ["Si", 0.0687, 0.1373, 0.9369], ["O", 0.3477, 0.1688, 0.9658], ["O", 0.9167, 0.2852, 0.8711], ["O", 0.8189, 0.6906, 0.6551], ["O", 0.5177, 0.3196, 0.9222], ["O", 0.5419, 0.7874, 0.8031], ["O", 0.3882, 0.7985, 0.7566], ["O", 0.0099, 0.1694, 0.7047], ["O", 0.2282, 0.207, 0.9196], ["O", 0.4578, 0.6163, 0.9204], ["Si", 0.1489, 0.066, 0.852], ["O", 0.3114, 0.1945, 0.8617], ["Si", 0.9903, 0.6835, 0.9483], ["Si", 0.3393, 0.4844, 0.6639], ["O", 0.3051, 0.654, 0.9606], ["O", 0.9754, 0.2279, 0.8178], ["O", 0.5671, 0.2968, 0.6964]]}, "definitions": "The barrier for holes is the channel's valence edge less the insulator's, and that for electrons is the insulator's conduction edge less the channel's. By our own rule, the glass's valence edge passes over one filled level for every 20 anions, which in oxides usually puts it 0.2 to 0.7 eV under the highest, and with nitrogen can put it further. Its conduction edge passes over up to as many empty levels that are spread over fewer than ten atoms.", "run_times": ["r²SCAN and HSE06 on the channel's crystal (8 atoms): 8 s on 16 vCPUs (Intel Xeon).", "melt, quench and vibrations of the glass with PET-MAD, 6 runs (116 atoms): 1,612 to 3,331 s each on 4 vCPUs (AMD EPYC, Intel Xeon).", "r²SCAN relaxation of the glass in the DFT code, 6 runs (116 atoms): 200 to 483 s each on 16 vCPUs (AMD EPYC).", "levels of the glass in the DFT code, once with HSE06 and twice with dielectric-dependent PBE0, 6 runs (116 atoms): 255 to 432 s each on 16 vCPUs (AMD EPYC, Intel Xeon).", "melt and quench of the insulator on the channel with PET-MAD, 10 runs (287 atoms): 837 to 2,538 s each on 16 vCPUs (AMD EPYC, Intel Xeon).", "r²SCAN relaxation of the stack in the DFT code, 10 runs (383 atoms): 173 to 317 s each on 16 vCPUs (AMD EPYC)."]}